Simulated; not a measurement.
{"formula": "LaMg9Al3", "space_group": "C2/m", "property": "relaxed structure and formation energy", "method": {"name": "r²SCAN", "program": "dft", "known_error": "On alloys and other crystals with few anions or none in our tests, it missed measured formation enthalpies by 0.05 eV per atom and volumes by 1.5% on average. Its competing phases and elements may have used any of our builds. Put on one zero, their energies agreed within 0.13 meV per atom in nine of ten, but about one magnetic run in fifty ended in another state."}, "notes": ["A learned potential took the relaxation's first steps, and DFT finished it. No distortion of lower symmetry was looked for, except any that an order of spins or orbitals brings, so the crystal may be unstable against one.", "The hull is built from a list of measured and predicted phases of these elements, in the same method. Most of those were relaxed by a learned potential and then loosely by DFT, which in a few left the potential's cell as it was.", "The states at the Fermi level are averaged over about 0.1 eV.", "A label such as Mg1 counts that element's sites, in the structure's order.", "The formation energy is relative to double hcp La, hcp Mg and fcc Al.", "Our list of phases has no other structure of this formula, so none was compared."], "values": {"formation_energy_eV_per_atom": -0.111, "energy_above_hull_meV_per_atom": 36, "cohesive_energy_eV_per_atom": 2.43, "band_gap_eV": 0.0, "states_at_fermi_level_per_eV_per_atom": 0.36, "unenhanced_sommerfeld_coefficient_mJ_per_K2_per_mol_of_atoms": 0.85, "density_g_per_cm3": 2.54, "volume_Å3_per_atom": 22.07, "magnetic_order": "none", "dimensions_of_bonding": 3, "is_polar": false, "nearest_neighbours_Å": {"Al–Al": 2.87, "Mg–Al": 2.87, "Mg–Mg": 2.93, "La–Mg": 3.52}, "neighbours": {"La": "14 Mg at 3.52 to 3.83 Å and 6 Al (4 at 3.80 and 2 at 3.83 Å)", "Mg1": "2 Al at 2.87 Å, 8 Mg (4 at 2.93 and 4 at 3.09 Å) and 2 La at 3.83 Å [icosahedron]", "Mg2": "3 Al (1 at 2.87, 1 at 2.89 and 1 at 2.92 Å), 7 Mg at 2.93 to 3.26 Å and 2 La at 3.58 and 3.60 Å [distorted icosahedron]", "Mg3": "10 Mg at 2.96 to 3.62 Å, 3 Al (1 at 3.03, 1 at 3.05 and 1 at 3.07 Å) and 1 La at 3.52 Å", "Al1": "10 Mg (2 at 2.87, 4 at 2.92 and 4 at 3.07 Å) and 2 La at 3.83 Å [icosahedron]", "Al2": "2 Al at 2.87 Å, 8 Mg at 2.87 to 3.05 Å and 2 La at 3.80 Å [icosahedron]"}, "lowest_mixture_of_other_formulas": [{"formula": "Mg", "share_of_atoms": 0.692}, {"formula": "LaAl3", "space_group": "P6_3/mmc", "share_of_atoms": 0.308, "formation_energy_eV_per_atom": -0.481, "structure_is_from": "the Materials Project"}], "energy_above_that_mixture_meV_per_atom": 36}, "structure": {"cell": {"a": 5.733, "b": 14.084, "c": 7.668, "beta": 112.07}, "sites": [["La", "2a", 0, 0, 0], ["Mg", "2c", 0, 0, 0.5], ["Mg", "8j", 0.1042, 0.3907, 0.2133], ["Mg", "8j", 0.1782, 0.1778, 0.3486], ["Al", "2d", 0, 0.5, 0.5], ["Al", "4e", 0.25, 0.25, 0]], "relaxed_in": "r²SCAN", "before_relaxation": {"source": "a calculated one from the Alexandria database", "space_group": "C2/m", "cell": {"a": 5.718, "b": 14.198, "c": 7.706, "beta": 111.77}, "sites": [["La", "2a", 0, 0, 0], ["Mg", "2c", 0, 0, 0.5], ["Mg", "8j", 0.1043, 0.3916, 0.213], ["Mg", "8j", 0.1782, 0.177, 0.3496], ["Al", "2d", 0, 0.5, 0.5], ["Al", "4e", 0.25, 0.25, 0]]}}, "notes_on_the_results": {"notes": ["The relaxed crystal is itself among the listed phases, one from Alexandria.", "No moments survive from a start with parallel spins."]}, "run_times": {"relaxation_and_ground_state": ["The learned potential PET-MAD, first guess at the structure, which DFT may not use (13 atoms): 14 s on 4 vCPUs (AMD EPYC).", "r²SCAN single point, 2 runs (13 atoms): 15 s (144 k-points, light settings) and 20 s (36 k-points, spin-polarised) on 4 vCPUs.", "r²SCAN single point, 2 runs (13 atoms): 11 s (144 k-points, spin-polarised, light settings) and 13 s (375 k-points) on 16 vCPUs (AMD EPYC).", "r²SCAN relaxation (13 atoms, 160 k-points, 4 steps): 14 s on 16 vCPUs (AMD EPYC).", "r²SCAN single point with band energies (13 atoms, 192 k-points, bands at 243 k-points): 9 s on 16 vCPUs (AMD EPYC).", "Together these used 16 vCPU-minutes."]}}